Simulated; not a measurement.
{"formula": "LaBi3Te6", "space_group": "P2_1/m", "property": "point defect", "of": {"defect": "F on Te's site", "site": ["Te", "2e", 0.9721, 0.25, 0.1081]}, "method": {"name": "r²SCAN+rVV10 supercell at one k-point, searched from several starting structures in PBEsol, corrected for its size, and set against HSE06's band edges", "program": "VASP 6.6.1, with our DFT code for the band edges and the permittivity, and pydefect 0.10.1 for the correction"}, "notes": ["F₂ is taken as no richer than at 1000 K and 1 bar, and all else is at 0 K.", "Only the nearest neighbours are listed, so longer bonds may be left out.", "The remaining notes are on the crystal's structure and ground state.", "The ground state's band edges weren't searched for again with spin–orbit coupling, so its gap with that may be too wide. The ground state's two gaps alone don't show whether spin–orbit coupling has inverted the bands.", "Without spin–orbit coupling, the gap in r²SCAN+rVV10 of a compound of Pb, Bi or Po can be far wider than the real one, as it is in PbTe and Bi₂Te₃.", "With spin–orbit coupling a gap in r²SCAN+rVV10 is usually too narrow, unless the bands are inverted, so it needn't be nearer the real one than the gap without."], "structure": {"cell": {"a": 13.141, "b": 4.403, "c": 13.132, "beta": 110.34}, "sites": [["La", "2e", 0.1959, 0.25, 0.0437], ["Bi", "2e", 0.3423, 0.25, 0.4501], ["Bi", "2e", 0.6028, 0.25, 0.1483], ["Bi", "2e", 0.9598, 0.25, 0.6953], ["Te", "2e", 0.1217, 0.25, 0.4759], ["Te", "2e", 0.2342, 0.25, 0.8005], ["Te", "2e", 0.5626, 0.25, 0.3862], ["Te", "2e", 0.6011, 0.25, 0.9201], ["Te", "2e", 0.7577, 0.25, 0.7478], ["Te", "2e", 0.9721, 0.25, 0.1081]], "relaxed_in": "r²SCAN+rVV10", "starting_structure": "a calculated one from the Alexandria database"}, "values": {"host_band_gap_eV": 1.13, "stable_charges": [1, -1], "transition_levels": [{"charges": "+1/-1", "above_valence_band_eV": 0.81, "below_conduction_band_eV": 0.32}], "formation_energy_with_fermi_level_at_valence_band_top_eV": {"+1": 0.5, "-1": 2.12}, "formation_energy_with_fermi_level_in_mid_gap_eV": 1.07, "growth_for_these_energies": {"favours_the_defect": "most", "chemical_potentials_from_elements_at_0_K_eV": {"F": -4.78, "Te": -0.42}, "in_equilibrium_with": ["the phases into which the crystal would decompose, in its place", "solid Bi₄Te₃ from the Materials Project", "solid Bi₂Te₃ from the Materials Project", "solid La₆Te₁₁ from our own calculations", "solid LaTeF from OQMD"]}}, "ground_state": {"method": "r²SCAN+rVV10", "program": "our DFT code", "energy_above_hull_meV_per_atom": 27, "magnetic_order": "none"}, "notes_on_the_results": {"notes": ["Charges from +1 to −1 were calculated, in a supercell of 60 atoms whose images lie 13.1 Å apart. There, at one mean-value k-point, away from Γ, VASP relaxed 13 defect structures with PBEsol, and then, with r²SCAN+rVV10, the best at each charge that the defect held. A relaxation stops, often at its first step in the second functional, once it is predicted to gain under 4 meV more in the first or 8 meV in the second, and that gain is counted. One that runs out of steps may have up to 50 meV left. The size correction (after Kumagai and Oba) uses a static permittivity of 25 to 43 by axis. Of three sites it is on the one that is lowest at a charge of +1, by 0.51 and 1.01 eV in PBEsol. Its other charges were started only there, and on another site its levels may differ. Of the six sites that Te has, only three were calculated.", "Aligned by the mean electrostatic potential, HSE06's valence-band top lies 0.15 eV below r²SCAN+rVV10's, and its conduction-band bottom 0.08 eV above r²SCAN+rVV10's, whose gap is 0.90 eV with the supercell's settings. These values leave out spin–orbit coupling, which narrows the ground state's gap by 0.79 eV. Unless it is said below, a deep level stays put while those edges move, so its depth changes by that edge's shift.", "The level (+1/−1) takes more than one electron at once (negative U), and there the charge 0 lies 0.12 eV higher with its electron self-trapped (and its self-interaction taken out).", "At a charge of +1, it has 2 La at 2.33 Å and 2 Te at 3.74 Å, where Te had 3 La at 3.26 to 3.33 Å, 2 Bi at 3.27 Å and 2 Te at 3.86 Å (of which 1 La is now 4.45 Å away and 2 Bi are now 4.22 Å away), and lies 1.3 Å off the site. At a charge of −1, it has 2 La at 2.31 Å and 2 Te at 3.74 Å, where Te had 3 La at 3.26 to 3.33 Å, 2 Bi at 3.27 Å and 2 Te at 3.86 Å (of which 1 La is now 4.47 Å away and 2 Bi are now 3.76 to 3.80 Å away), and lies 1.5 Å off the site.", "These energies put the crystal 27 meV per atom above its competing phases of other formulas, which is within the functional's error, so it is taken as level with them, which narrows the chemical potentials' range or fixes them.", "The following capture's numbers are only for information, and aren't settled, since one of its two states is never stable. At a charge of 0 the defect can capture a hole from the valence-band top, which frees 0.92 eV. The atoms then move, by 7.7 amu^½ Å in mass-weighted distance, and give 0.46 eV to phonons, so the emission peaks at 0.46 eV. Of that relaxation, 0.05 eV is the correction for the cell's size, mostly for the ions' polarisation beyond it. The motion and its forces are only those within the cell. By the forces that set off that motion, the phonons' mean energy is 11 meV, and so the Huang–Rhys factor is 42. That makes the band 0.17 eV wide at half its height in the cold, and 0.37 eV at 300 K. The two states' parabolas cross 0.12 eV up, which is the classical barrier to capture without light. Any error in HSE06's gap passes into these energies. This capture is at the level (+1/0), 0.92 eV above the valence-band top and 0.20 eV below the conduction-band bottom. That isn't among the levels above, since the state at a charge of 0 misses being stable by 0.12 eV where it comes nearest. In that state the electron traps itself. 36% of its orbital is on one Bi, with 25% in all on two Te and 7% on another Bi, up to 6.7 Å away. The first Bi's 5 bonds to Te, of 2.94 to 3.40 Å, change by between −0.04 and +0.34 Å. The Bi moves 0.43 Å relative to those neighbours.", "With the Fermi level at the valence-band top, the formation energy is 1.43 eV at a charge of 0. By these runs that charge is never stable."], "on_the_method": {"known_error": "Twenty donors' levels were 0.15 eV from measured ones on average, but the seven deeper than 0.1 eV were 0.4 off and the worst 1.4; formation energies were 0.5 eV off for Schottky and Frenkel pairs, nearly all in halides, and a like calculation of neutral oxygen vacancies was 0.8 eV off."}}, "run_times": {"this_property": ["Our DFT code, r²SCAN single point (20 atoms, 18 k-points): 17 s on 4 vCPUs (AMD EPYC).", "Our DFT code, r²SCAN single point (20 atoms, 56 k-points): 16 s on 16 vCPUs (AMD EPYC).", "Our DFT code, r²SCAN single point with band energies, 4 runs (20 atoms): from 13 s (36 k-points, bands at 4 k-points) to 28 s (18 k-points, bands at 45 k-points) on 16 vCPUs (AMD EPYC), summing to 90 s.", "Our DFT code, HSE06 single point with band energies (20 atoms, 18 k-points, bands at 3 k-points): 6.2 min on 32 vCPUs (AMD EPYC).", "Our DFT code, r²SCAN DFPT Γ-point phonons, permittivity and Born charges with their ground state (20 atoms, 36 k-points, 256-point k-mesh for the field's response in a reduced basis): 54 min on 16 vCPUs (AMD EPYC).", "Our DFT code, r²SCAN DFPT permittivity and Born charges with their ground state (20 atoms, 140 k-points, further k-points of its own for the field's response): 6.6 min on 16 vCPUs (AMD EPYC).", "pydefect, finite-size charge corrections, 18 runs: 2 to 3 s each on 4 vCPUs, summing to 37 s.", "Its runs, timed or not, include those on the perfect crystal, and any on an element, but not those behind its hull of competing phases."]}}